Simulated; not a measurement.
{"formula": "AgAlGeSe4", "space_group": "I-4", "property": "dielectric response", "method": {"name": "r²SCAN perturbation theory for the field, and r²SCAN+rVV10 finite displacements for the vibrations, at 0 K", "program": "dft", "known_error": "In our tests against measurements, in r²SCAN, electronic permittivities over 5, in transition metals' compounds, were typically 16% too high (12 crystals), and static ones under 20 in those compounds were 13% off (10, mostly measured at room temperature)."}, "notes": ["The indices and the reflectance, at normal incidence, hold well below the gap and above the vibrations, and the polarisability is by Clausius and Mossotti's relation. A single permittivity is a mean over directions, and the single index and the reflectance follow from the mean electronic permittivity. The principal indices are listed lowest first, and the birefringence is their spread.", "Tensors have x along a and y in the plane of a and b, and a Born tensor is that of the atom at its site's listed position, with a row for each direction of the field.", "The listed frequencies are harmonic, at Γ and transverse, with each degenerate set given once. Stability away from Γ wasn't calculated.", "The static permittivity is for a cell that keeps its shape, so it leaves out any part from a piezoelectric strain.", "The remaining notes are on the crystal's structure and ground state.", "r²SCAN+rVV10 puts Cu's and Ag's filled d levels too high, so such a compound's gap is typically 0.6 to 1.1 eV too narrow, and can close."], "values": {"static_permittivity": 9.43, "electronic_permittivity": 7.11, "ionic_permittivity": 2.32, "refractive_index": 2.67, "principal_refractive_indices": [2.653, 2.674, 2.674], "birefringence": 0.021, "reflectance_below_the_gap": 0.207, "electronic_polarisability_Å3_per_formula_unit": 27.8, "static_permittivity_tensor": [[9.22, 0, 0], [0, 9.22, 0], [0, 0, 9.86]], "electronic_permittivity_tensor": [[7.15, 0, 0], [0, 7.15, 0], [0, 0, 7.04]], "born_charges_e": [{"site": "Ag", "mean": 1.03, "tensor": [[1.14, -0.02, 0], [0.02, 1.14, 0], [0, 0, 0.8]]}, {"site": "Al", "mean": 2.57, "tensor": [[2.49, -0.68, 0], [0.68, 2.49, 0], [0, 0, 2.72]]}, {"site": "Ge", "mean": 2.77, "tensor": [[2.68, 0.56, 0], [-0.56, 2.68, 0], [0, 0, 2.93]]}, {"site": "Se", "mean": -1.59, "tensor": [[-1.92, -0.12, -0.6], [-0.2, -1.24, 0.12], [-0.55, 0.41, -1.61]]}], "infrared_active_frequencies_cm-1": [50, 67, 114, 134, 151, 167, 266, 276, 304, 365], "permittivity_that_each_adds": [0.21, 0.05, 0.07, 0.15, 0.21, 0.2, 0.48, 0.41, 0.14, 0.42], "other_optical_frequencies_cm-1": [135, 178, 211], "highest_polar_longitudinal_frequency_cm-1": 383}, "structure": {"cell": {"a": 5.79, "c": 10.365}, "sites": [["Ag", "2a", 0, 0, 0], ["Al", "2c", 0, 0.5, 0.25], ["Ge", "2b", 0, 0, 0.5], ["Se", "8g", 0.223, 0.2377, 0.6389]], "relaxed_in": "r²SCAN+rVV10", "starting_structure": "a calculated one, made by putting other elements into a structure from the Materials Project or the Crystallography Open Database and relaxing it with the learned potential PET-OMat"}, "ground_state": {"method": "r²SCAN+rVV10", "program": "dft", "energy_above_hull_meV_per_atom": 0, "magnetic_order": "none"}, "notes_on_the_results": {"notes": ["Of the 2.32 that the ions add to the mean permittivity, 0.48 comes from the vibration at 266 cm⁻¹ (kinetic energy 56% Ge and 44% Se), 0.42 from that at 365 cm⁻¹ (82% Al and 16% Se) and 0.41 from that at 276 cm⁻¹ (46% Se, 43% Ge and 10% Al). The lowest vibration that adds 0.1 or more is at 50 cm⁻¹ (50% Se and 45% Ag), and adds 0.21. The polar vibrations' mean frequency, weighted by what each adds and taken over inverse squares, is 129 cm⁻¹.", "The lowest optical vibration's kinetic energy is 50% Se and 45% Ag, and the highest one's 82% Al and 16% Se."]}, "run_times": {"this_property": ["r²SCAN+rVV10 finite-difference Γ-point phonons with their ground state (7 atoms, 5×5×5 k-mesh): 47 s on 16 vCPUs (AMD EPYC).", "r²SCAN DFPT permittivity and Born charges with their ground state (7 atoms, 5×5×5 k-mesh, further k-points of its own for the field's response): 2.6 min on 4 vCPUs (Intel Xeon Platinum 8488C).", "Together these used 23 vCPU-minutes."]}}